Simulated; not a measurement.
{"formula": "DyMgSn", "space_group": "I4/mmm", "property": "plasma frequency and Fermi velocity", "method": {"name": "r²SCAN", "program": "Our DFT code and BoltzTraP2 26.3.1", "known_error": "In our tests on 28 metals, its plasma frequencies missed the measured ones by 13% in the median and were mostly too high, most of all in the magnets Fe and FeSn, at 1.7 and 2.6 times the measured."}, "notes": ["BoltzTraP2 interpolated the bands from 161 irreducible k-points. The sums over the Fermi surface are at 300 K, without spin–orbit coupling. The plasma frequency is Drude's, unscreened. All electrons are taken to have one mean free path λ, which isn't calculated. Correlations that make electrons heavier are left out.", "The remaining notes are on the crystal's structure and ground state.", "Dy is calculated as trivalent, with its 4f electrons held in the core, so their moment and levels are left out. Its PAW file is pslibrary's, regenerated with an added f projector that was set by agreement with VASP.", "The ground state's values with spin–orbit coupling are our DFT code's without it, plus the changes that VASP finds in r²SCAN, since our DFT code can't add it with our PAW files that hold 4f electrons in the core."], "caution": "The crystal's structure or ground state is in some doubt; see the notes after the results.", "values": {"plasma_frequency_eV": 3.03, "rms_fermi_velocity_1e5_m_per_s": 5.16, "resistivity_times_mean_free_path_1e-16_ohm_m2": 28.8, "lowest_plasma_frequency_eV": 2.1, "highest_plasma_frequency_eV": 3.41, "resistivity_times_mean_free_path_along_best_axis_1e-16_ohm_m2": 23.2, "resistivity_times_mean_free_path_along_worst_axis_1e-16_ohm_m2": 55.5}, "structure": {"cell": {"a": 4.382, "c": 15.848}, "sites": [["Dy", "4e", 0, 0, 0.1662], ["Mg", "4c", 0, 0.5, 0], ["Sn", "4e", 0, 0, 0.3637]], "relaxed_in": "r²SCAN", "starting_structure": "a calculated one from the Materials Project"}, "ground_state": {"method": "r²SCAN", "program": "our DFT code", "energy_above_hull_meV_per_atom": 0, "magnetic_order_without_4f_moments": "none"}, "notes_on_the_results": {"notes": ["The plasma frequency is 3.41 eV in the ab plane and 2.10 along c, with a root mean square of 3.03.", "The resistivity times λ is 23.2 × 10⁻¹⁶ Ω m² in the ab plane and 55.5 along c, with a harmonic mean of 28.8.", "The remaining notes are on the crystal's structure and ground state.", "Learned potentials relaxed some other structures of this formula and put them higher, and DFT didn't calculate them, so one may still be lower."]}, "run_times": {"this_property": ["Our DFT code, r²SCAN single point with band energies, 2 runs (6 atoms, 400 k-points): 8 s (bands at 60 k-points) and 12 s (bands at 161 k-points) on 4 vCPUs (AMD EPYC).", "Our DFT code, r²SCAN single point with band energies (6 atoms, 400 k-points, bands at 320 k-points): 13 s on 16 vCPUs (AMD EPYC).", "BoltzTraP2, band interpolation and Boltzmann transport, 2 runs (6 atoms, 5 bands): 4 s (60 irreducible k-points) and 4 s (161 irreducible k-points) on 4 vCPUs (Intel Xeon).", "Together these used 5.3 vCPU-minutes."]}}